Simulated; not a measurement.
{"material": "amorphous Ge₄₁S₅₉", "nominal_atomic_percent": {"Ge": 41.0, "S": 59.0}, "how_its_cells_were_made": "A learned potential (a NEP) cooled 6 melts of about 100 atoms (starting temperature 1200 K) at 0.7 K/ps, under 0.3 GPa, and another, PET-MAD, annealed them. VASP, in r²SCAN+rVV10 without spin, then relaxed each glass's atoms and volume at 0 K. The melts were cooled under a load, which was chosen to bring six trial glasses near their measured densities. So fast a quench leaves more disorder than a real glass has, and the composition may really crystallise or unmix.", "cell": "Number 3 of 6. One cell's values scatter about the glass's.", "atoms_in_the_cell": {"Ge": 41, "S": 59}, "structure": {"method": "A learned potential's quench, last relaxed in r²SCAN+rVV10 by our DFT code.", "cubic_cell_side_angstrom": 13.847, "positions_angstrom": {"Ge": [[12.98, 7.58, 8.84], [0.16, 3.96, 7.72], [8.73, 10.36, 1.56], [3.58, 11.35, 8.45], [8.56, 11.58, 12.2], [8.2, 3.99, 11.59], [0.43, 6.44, 1.7], [3.87, 6.71, 0.98], [8.72, 3.85, 3.73], [6.71, 8.34, 8.59], [3.54, 3.83, 7.76], [13.52, 0.25, 7.21], [3.43, 7.39, 9.62], [13.4, 1.11, 10.26], [10.52, 13.32, 9.79], [11.52, 3.14, 2.49], [12.37, 10.74, 7.52], [2.08, 3.45, 2.42], [12.97, 1.4, 1.47], [12.94, 6.63, 5.17], [5.24, 9.81, 1.03], [10.98, 5.43, 1.74], [4.16, 0.43, 1.07], [5.81, 1.92, 3.72], [8.42, 13.09, 3.8], [4.01, 7.12, 7.11], [11.68, 2.32, 4.95], [10.8, 0.16, 3.55], [0.81, 1.13, 13.5], [4.77, 0.78, 8.96], [9.94, 5.41, 13.31], [7.7, 0.76, 10.84], [9.68, 6.61, 9.9], [2.12, 8.86, 3.04], [3.26, 13.22, 11.72], [1.78, 9.62, 7.82], [0.7, 4.8, 10.09], [2.37, 0.15, 4.3], [5.58, 9.75, 5.73], [10.43, 10.76, 4.77], [7.07, 8.28, 12.57]], "S": [[11.13, 9.34, 6.33], [1.27, 6.63, 3.78], [9.38, 5.96, 3.24], [9.61, 3.12, 5.61], [4.69, 8.2, 13.14], [9.29, 1.29, 9.36], [9.33, 2.6, 1.98], [10.01, 10.64, 13.6], [6.56, 2.53, 11.49], [4.94, 13.17, 13.17], [0.65, 1.67, 3.22], [7.34, 8.63, 1.26], [7.68, 5.28, 13.32], [0.51, 11.19, 6.6], [6.28, 7.49, 6.5], [5.72, 7.18, 10.12], [5.99, 1.58, 1.53], [7.39, 12.06, 2.02], [5.94, 10.41, 8.05], [1.31, 12.93, 12.8], [10.48, 7.14, 11.91], [4.39, 8.19, 2.82], [6.37, 13.28, 9.69], [0.47, 4.43, 0.87], [11.99, 12.28, 4.57], [2.76, 2.13, 0.37], [8.86, 8.52, 8.99], [0.34, 7.02, 10.6], [3.38, 11.27, 10.69], [13.32, 4.34, 5.6], [10.28, 3.48, 12.17], [10.21, 9.48, 2.97], [12.47, 2.24, 8.49], [1.87, 2.44, 7.45], [6.52, 4.03, 4.0], [6.82, 0.36, 4.92], [11.85, 0.04, 11.45], [8.48, 13.74, 12.73], [0.42, 7.38, 7.04], [6.61, 10.6, 12.08], [9.41, 11.45, 10.13], [8.27, 4.94, 9.56], [0.68, 13.41, 9.21], [11.34, 12.82, 7.7], [0.41, 2.53, 11.77], [5.44, 2.67, 7.95], [8.5, 11.55, 5.48], [12.24, 7.29, 1.61], [3.76, 2.05, 4.53], [3.36, 1.3, 10.6], [3.6, 5.22, 6.02], [3.91, 13.3, 7.4], [3.18, 8.93, 5.94], [3.13, 4.99, 9.7], [12.53, 9.7, 9.48], [3.3, 12.87, 2.48], [1.74, 7.93, 0.67], [11.34, 6.13, 8.45], [11.69, 13.46, 1.46]]}}, "density": {"method": "The volume that VASP's r²SCAN+rVV10 gave after the learned potential's quench.", "known_error": "It was about 4% under the measured density in 32 chalcogenide glasses and films.", "g_per_cm3": 3.05}, "thermal_conductivity": {"method": "Calculated by the harmonic theory of Allen and Feldman, in r²SCAN+rVV10 without spin, by our plane-wave PAW DFT code. That relaxed the cell's atoms again at its volume, to 0.003 eV/Å, and found its force constants by perturbation theory, at 300 eV and Γ. They were interpolated to 4×4×4 wavevectors, with the long-ranged forces of the Born charges. A mode's diffusivity sums its couplings to the others by the heat flux, and we gave that sum's delta function a Gaussian's standard deviation of 0.59 meV, which is four spacings of the lower half of the modes. The modes have Bose–Einstein statistics, and the structure is frozen at every temperature. Anharmonicity, the long free paths of sound waves, any electrons' heat and a film's interfaces are left out.", "known_error": "It usually reads low, and it failed its check on changes. For about 35 chalcogenide glasses and films at room temperature, it gave a median of about 0.75 of the measured value, and 0.6 to 1.15 for eight in ten. Most bulk selenides read about 0.7, as did Ge₂Sb₂Te₅, the best-measured film, while one laboratory's films and two Te-rich glasses mostly read high. It followed the changes among bulk Ge–Ga–Se glasses, but among like tellurides it did worse than assuming none. Other temperatures are unchecked, and many such glasses soften or crystallise below 600 K.", "at_300_k_w_per_m_k": 0.211, "along_x_y_and_z_at_300_k_w_per_m_k": [0.251, 0.201, 0.181], "by_temperature_w_per_m_k": {"100 K": 0.167, "150 K": 0.188, "200 K": 0.2, "250 K": 0.207, "300 K": 0.211, "400 K": 0.216, "500 K": 0.218, "600 K": 0.219}}, "dielectric_response": {"method": "Perturbation theory in r²SCAN+rVV10 by our DFT code, on one shifted k-point, with the ions' part from the harmonic modes at Γ. One soft mode can dominate that part in a cell.", "known_error": "These weren't checked against measurements, and defect levels in a quenched cell's gap can inflate them. In 99 chalcogenide cells the electronic constant was a median 6% above that of a method in VASP, and the static one 9%.", "electronic_dielectric_constant": 5.92, "static_dielectric_constant": 9.89, "mean_born_charges_e": {"Ge": 2.33, "S": -1.62}}, "run_times": ["r²SCAN+rVV10 relaxation, perturbation theory with a field and Allen–Feldman sums in our DFT code (100 atoms): 583 s on 16 vCPUs (AMD EPYC)."]}